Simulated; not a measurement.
{"material": "amorphous SiO₂/largely crystalline HfO₂ with an oxide layer of Mg", "family": "dipole layers between amorphous silica and largely crystalline hafnia", "design": {"dopant": "Mg", "codopant": null, "share": 50}, "added_cations_1e14_per_cm2": {"Mg": 7.26}, "method": "Learned potentials made this structure. NEP89 quenched the two films, and PET-MAD relaxed them, and then, with every mass set to 25 u, melted the middle of the stack at 5000 K, held it at 3200 K for 4.5 ps, cooled it to 1400 K in 9 ps and then to 100 K, and relaxed it. r²SCAN at 500 eV (PAW, Γ point, dipole correction) then relaxed it for up to 12 steps, towards 0.12 eV/Å. Atoms tagged 0 stayed where the potentials put them, and those tagged 2 moved as one body. A threshold shift is the vacuum step of a blank, which is the same stack with a layer of HfO₂, less this stack's.", "check_against_measurements": "This method missed its check: for six elements, differences between mean shifts were 0.32 V off, where 0.25 was allowed and predicting no change gives 0.44. That supports a large change's direction, and not its size. The other quantities are unchecked.", "limits": "There is no silicon channel, gate metal or fixed charge, and the layer was put at the interface by hand. The potentials have no explicit long-range electrostatics. PET-MAD's energies favour large dipoles more than r²SCAN's do, so it probably exaggerates differences between layers. The slab's free faces can set its gap.", "note": "This is one small glass. Its step scatters by about 0.8 V from glass to glass, so only the mean of many is a prediction. A state's shares are as the DFT code divides it among the atoms, and another division would give other shares.", "caution": "Some of these results are doubtful; see the notes after them.", "zero_of_the_shifts": "The blank only adds HfO₂ to HfO₂, which should shift nothing, yet its vacuum step lies 0.26 ± 0.05 V from that of the stack with no layer, for an unknown cause. So the zero of these shifts is unsure by about that much, and those from the blank were mostly more negative than the measured ones.", "threshold_shift_of_all_cells_V": {"mean": -0.404, "standard_error": 0.085, "cells": 128, "mean_from_the_stack_with_no_layer": -0.139}, "r2SCAN": {"vacuum_step_hafnia_less_silica_eV": -0.093, "slab_gap_eV": 3.706, "highest_filled_state_shares": {"Si": 0.0, "O": 0.96, "Hf": 0.04, "Mg": 0.0}, "lowest_empty_state_shares": {"Si": 0.08, "O": 0.63, "Hf": 0.15, "Mg": 0.14}, "threshold_shift_V": -1.45, "largest_force_left_eV_per_angstrom": 0.056, "dopants": {"Mg": {"effective_coordination_number": 4.2, "oxygen_bond_angstrom": 1.984, "share_of_its_oxygens_on_Si": 0.71, "share_of_its_oxygens_on_Hf": 0.54}}, "Si_O_Si_bridges": 40, "oxygens_on_one_Si": 17, "O_O_bonds": 0}, "structure_from_the_learned_potentials": {"cell_angstrom": [10.5, 10.5, 28.0], "elements": "Si O Si Si Si O O O O Si O O Si O O O O O Si O O Si O O Si Si O Si O Si O O O O Si O O Si O Si O O O Si Si O Si Si Si O Si O O O Si O O O O O O O O Si O O O O O Si O O Hf O Hf O O O O O O Hf O O O Hf Hf O Hf O O Hf Hf Hf O O Hf O Hf O O Hf Hf Hf O Hf O O O Hf O O Hf Hf Hf O O O O O O Hf O O Hf O O O O O O O O O O Hf O O Hf Hf O O O O Mg Mg Mg O O O O O O O O Mg Mg Mg Mg Mg", "tags": "0000100111000100000111001101100111011011100001101100001110011011110010002212121222122121222221112111211221222211221221211221112222211111121111111111111111111111", "positions_angstrom": [[8.664, 9.329, 6.238], [10.185, 8.838, 6.177], [7.684, 6.596, 6.091], [7.259, 2.282, 8.517], [7.86, 8.802, 11.562], [2.057, 10.131, 6.159], [5.978, 1.662, 7.723], [0.525, 6.653, 12.811], [3.95, 7.942, 12.363], [2.815, 2.374, 9.074], [9.453, 3.037, 5.244], [3.985, 9.291, 7.634], [4.941, 5.082, 6.264], [9.474, 2.22, 11.464], [10.035, 4.465, 7.493], [1.264, 8.725, 8.223], [8.048, 9.364, 7.758], [1.68, 3.224, 8.29], [7.469, 8.053, 8.557], [5.357, 2.495, 14.141], [3.321, 7.548, 9.411], [9.408, 6.541, 12.835], [6.226, 5.941, 5.748], [8.746, 0.332, 5.628], [5.284, 4.384, 9.168], [4.797, 9.242, 11.891], [8.416, 2.32, 7.401], [8.25, 1.212, 11.261], [4.174, 3.234, 9.362], [5.539, 1.998, 6.177], [4.389, 0.881, 5.907], [2.126, 1.819, 13.188], [1.857, 9.418, 10.743], [7.568, 1.42, 9.815], [3.386, 0.126, 6.948], [2.236, 1.907, 10.476], [0.986, 6.95, 10.365], [2.026, 5.938, 6.112], [8.657, 10.146, 11.231], [4.383, 6.86, 16.316], [6.82, 3.771, 9.038], [6.88, 1.986, 5.254], [7.811, 8.13, 5.49], [4.512, 8.522, 8.935], [0.859, 4.606, 8.407], [0.733, 4.605, 10.075], [6.906, 2.199, 13.866], [1.22, 8.806, 6.601], [1.169, 5.652, 11.448], [5.476, 5.411, 10.372], [9.922, 4.499, 5.864], [8.8, 5.603, 5.469], [1.813, 5.718, 7.712], [5.887, 7.891, 8.417], [7.229, 5.258, 13.96], [7.608, 1.558, 15.154], [4.203, 7.069, 14.746], [4.932, 5.23, 7.868], [3.539, 5.602, 5.646], [8.757, 7.98, 12.597], [7.189, 1.395, 12.481], [0.9, 5.006, 5.348], [4.851, 9.438, 10.251], [1.804, 8.209, 9.721], [7.791, 7.846, 10.17], [6.403, 9.0, 12.199], [4.967, 3.49, 5.953], [1.839, 7.519, 5.858], [6.406, 5.905, 12.746], [8.409, 1.913, 5.83], [7.998, 6.759, 7.705], [3.024, 1.074, 8.192], [6.259, 5.212, 21.23], [7.371, 3.462, 20.94], [4.777, 0.01, 18.652], [10.092, 10.46, 20.742], [0.764, 4.184, 12.522], [7.701, 1.713, 22.754], [4.19, 5.28, 16.636], [4.892, 1.71, 22.706], [10.091, 3.455, 20.738], [3.595, 10.46, 22.329], [2.031, 5.258, 14.929], [2.123, 10.459, 20.937], [7.372, 10.464, 20.94], [1.592, 8.861, 16.961], [1.007, 1.709, 21.219], [5.977, 5.148, 19.072], [1.009, 8.71, 21.222], [2.451, 8.711, 22.751], [2.45, 1.712, 22.745], [8.847, 3.46, 22.327], [1.009, 5.208, 21.22], [6.998, 5.462, 17.434], [6.095, 1.68, 19.077], [2.704, 5.709, 12.033], [6.26, 8.714, 21.228], [2.933, 3.809, 18.111], [10.035, 6.859, 18.582], [8.196, 7.254, 17.833], [4.843, 10.462, 20.746], [2.022, 5.284, 17.03], [10.123, 3.402, 18.546], [8.846, 10.462, 22.329], [7.703, 5.211, 22.756], [9.534, 1.088, 15.962], [10.145, 1.711, 22.698], [4.893, 5.211, 22.704], [2.121, 6.96, 20.938], [6.257, 1.713, 21.229], [3.106, 7.393, 17.185], [3.665, 1.676, 18.839], [3.595, 6.959, 22.33], [3.593, 3.46, 22.329], [2.196, 1.777, 17.488], [10.09, 6.959, 20.738], [4.893, 8.709, 22.701], [0.858, 0.402, 16.488], [2.45, 5.21, 22.75], [1.721, 8.488, 14.943], [10.139, 2.476, 14.47], [8.849, 6.96, 22.33], [7.703, 8.716, 22.755], [0.884, 1.888, 19.017], [4.794, 3.422, 18.726], [0.768, 5.194, 18.971], [4.842, 6.96, 20.745], [10.145, 5.208, 22.695], [4.842, 3.46, 20.746], [2.122, 3.462, 20.933], [10.145, 8.705, 22.698], [5.87, 7.33, 16.778], [8.649, 9.879, 16.516], [0.661, 8.532, 18.81], [3.053, 10.152, 17.558], [7.105, 8.905, 17.312], [0.597, 6.808, 16.901], [7.371, 6.963, 20.945], [2.458, 7.101, 13.807], [1.467, 3.24, 14.393], [5.893, 0.018, 16.96], [6.203, 9.011, 19.069], [8.754, 4.852, 18.113], [6.534, 5.153, 15.378], [4.873, 3.766, 15.576], [0.756, 2.844, 11.093], [3.812, 1.316, 14.052], [7.581, 3.684, 13.513], [9.018, 5.44, 11.705], [6.056, 3.431, 17.122], [0.817, 3.487, 16.765], [8.742, 5.9, 14.187], [8.913, 2.092, 17.526], [4.173, 0.03, 12.615], [3.075, 2.466, 15.616], [7.299, 5.741, 10.912], [2.437, 0.44, 11.7], [9.408, 3.604, 12.882], [4.575, 6.159, 11.874], [6.964, 1.717, 17.213]]}, "structure_after_r2SCAN": {"cell_angstrom": [10.5, 10.5, 28.0], "elements": "Si O Si Si Si O O O O Si O O Si O O O O O Si O O Si O O Si Si O Si O Si O O O O Si O O Si O Si O O O Si Si O Si Si Si O Si O O O Si O O O O O O O O Si O O O O O Si O O Hf O Hf O O O O O O Hf O O O Hf Hf O Hf O O Hf Hf Hf O O Hf O Hf O O Hf Hf Hf O Hf O O O Hf O O Hf Hf Hf O O O O O O Hf O O Hf O O O O O O O O O O Hf O O Hf Hf O O O O Mg Mg Mg O O O O O O O O Mg Mg Mg Mg Mg", "tags": "0000100111000100000111001101100111011011100001101100001110011011110010002212121222122121222221112111211221222211221221211221112222211111121111111111111111111111", "positions_angstrom": [[8.664, 9.329, 6.238], [10.185, 8.838, 6.177], [7.684, 6.596, 6.091], [7.259, 2.282, 8.517], [7.819, 8.927, 11.575], [2.057, 10.131, 6.159], [5.978, 1.662, 7.723], [0.464, 6.807, 12.696], [3.915, 8.079, 12.266], [2.796, 2.37, 9.072], [9.453, 3.037, 5.244], [3.985, 9.291, 7.634], [4.941, 5.082, 6.264], [9.465, 2.327, 11.416], [10.035, 4.465, 7.493], [1.264, 8.725, 8.223], [8.048, 9.364, 7.758], [1.68, 3.224, 8.29], [7.469, 8.053, 8.557], [5.205, 2.726, 13.913], [3.318, 7.559, 9.43], [9.361, 6.663, 12.759], [6.226, 5.941, 5.748], [8.746, 0.332, 5.628], [5.264, 4.371, 9.169], [4.756, 9.386, 11.831], [8.416, 2.32, 7.401], [8.255, 1.306, 11.237], [4.155, 3.227, 9.37], [5.539, 1.998, 6.177], [4.389, 0.881, 5.907], [1.913, 1.988, 13.044], [1.784, 9.372, 10.768], [7.599, 1.385, 9.77], [3.386, 0.126, 6.948], [2.201, 1.872, 10.446], [0.897, 6.952, 10.244], [2.026, 5.938, 6.112], [8.682, 10.246, 11.311], [4.259, 7.025, 16.172], [6.803, 3.762, 9.036], [6.88, 1.986, 5.254], [7.811, 8.13, 5.49], [4.512, 8.522, 8.935], [0.859, 4.606, 8.407], [0.74, 4.6, 10.07], [6.76, 2.399, 13.698], [1.22, 8.806, 6.601], [1.095, 5.712, 11.379], [5.443, 5.407, 10.363], [9.922, 4.499, 5.864], [8.8, 5.603, 5.469], [1.813, 5.718, 7.712], [5.887, 7.891, 8.417], [7.146, 5.434, 13.834], [7.44, 1.77, 14.999], [4.11, 7.167, 14.595], [4.932, 5.23, 7.868], [3.539, 5.602, 5.646], [8.672, 8.096, 12.633], [7.099, 1.559, 12.351], [0.9, 5.006, 5.348], [4.839, 9.516, 10.188], [1.778, 8.202, 9.705], [7.762, 7.952, 10.18], [6.358, 9.192, 12.173], [4.967, 3.49, 5.953], [1.839, 7.519, 5.858], [6.377, 6.162, 12.637], [8.409, 1.913, 5.83], [7.998, 6.759, 7.705], [3.024, 1.074, 8.192], [6.147, 5.386, 21.008], [7.259, 3.636, 20.718], [4.67, 0.182, 18.446], [9.98, 10.634, 20.52], [0.666, 4.364, 12.502], [7.59, 1.887, 22.532], [4.077, 5.455, 16.533], [4.781, 1.884, 22.484], [9.979, 3.629, 20.516], [3.483, 10.633, 22.107], [1.936, 5.42, 14.802], [2.011, 10.633, 20.715], [7.261, 10.638, 20.718], [1.446, 9.058, 16.758], [0.896, 1.883, 20.997], [5.867, 5.309, 18.868], [0.897, 8.883, 21.0], [2.339, 8.884, 22.53], [2.338, 1.886, 22.523], [8.735, 3.634, 22.105], [0.897, 5.382, 20.998], [6.888, 5.656, 17.26], [5.972, 1.853, 18.86], [2.641, 5.821, 11.933], [6.148, 8.888, 21.006], [2.783, 3.95, 17.916], [9.901, 7.037, 18.37], [8.067, 7.434, 17.622], [4.731, 10.636, 20.524], [1.912, 5.49, 16.896], [9.998, 3.573, 18.34], [8.734, 10.636, 22.107], [7.592, 5.385, 22.534], [9.382, 1.239, 15.768], [10.033, 1.884, 22.476], [4.782, 5.385, 22.482], [2.01, 7.133, 20.716], [6.145, 1.887, 21.007], [2.964, 7.572, 16.995], [3.552, 1.84, 18.642], [3.484, 7.133, 22.108], [3.481, 3.633, 22.107], [2.08, 1.925, 17.314], [9.978, 7.132, 20.516], [4.781, 8.883, 22.48], [0.728, 0.58, 16.277], [2.338, 5.383, 22.528], [1.638, 8.681, 14.74], [9.973, 2.649, 14.322], [8.737, 7.134, 22.108], [7.591, 8.89, 22.533], [0.759, 2.059, 18.803], [4.664, 3.595, 18.513], [0.657, 5.376, 18.748], [4.73, 7.134, 20.523], [10.033, 5.382, 22.473], [4.73, 3.634, 20.524], [2.01, 3.635, 20.711], [10.033, 8.879, 22.476], [5.737, 7.511, 16.61], [8.521, 10.017, 16.236], [0.527, 8.713, 18.594], [2.921, 10.315, 17.371], [6.972, 9.081, 17.078], [0.461, 6.998, 16.692], [7.259, 7.137, 20.723], [2.38, 7.269, 13.654], [1.303, 3.429, 14.362], [5.765, 0.193, 16.739], [6.109, 9.196, 18.847], [8.647, 5.034, 17.911], [6.41, 5.335, 15.224], [4.709, 3.954, 15.4], [0.858, 2.841, 11.299], [3.667, 1.542, 13.859], [7.438, 3.874, 13.317], [8.988, 5.595, 11.59], [5.904, 3.588, 16.912], [0.698, 3.667, 16.545], [8.703, 5.959, 14.084], [8.799, 2.242, 17.343], [4.074, 0.17, 12.519], [2.962, 2.63, 15.436], [7.253, 5.85, 10.844], [2.285, 0.426, 11.685], [9.293, 3.781, 12.752], [4.514, 6.285, 11.78], [6.833, 1.899, 17.019]]}, "notes_on_the_results": {"known_limit": "The melt's height was fixed by an assumed volume for each oxide, mostly near its crystal's, so the added thickness largely repeats that input, and says little about which volumes suit a glass. Also, the blank's own HfO₂ opens about two Si–O–Si bridges a cell, and leaves about four more oxygens on one Si, so a gain in bridges against the blank needn't mean that a layer makes any. "}, "run_times": ["melt and quench of 2 cells with the learned potential PET-MAD, 64 runs (160 atoms): 1,959 to 4,689 s each on 4 vCPUs (AMD EPYC, Intel Xeon).", "r²SCAN relaxation, 128 runs (160 atoms): 95 to 532 s each on 16 vCPUs (AMD EPYC, Intel Xeon).", "HSE06 single point, 4 runs (160 atoms): 400 to 609 s each on 16 vCPUs (AMD EPYC, Intel Xeon)."]}